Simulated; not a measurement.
{"formula": "LaMg4In2", "space_group": "P4_2/mnm", "property": "electric field gradients and quadrupole couplings", "method": {"name": "r²SCAN", "program": "dft", "known_error": "In our tests on 74 crystals, 83 quadrupole couplings of various elements lay typically 10% from the measured ones, and within 25% four times in five, though small ones can be far off."}, "notes": ["The gradients are for atoms at rest. Vzz is the tensor's principal value of largest size. A coupling is the size of eQVzz/h, for the isotope's tabulated quadrupole moment Q (Stone, IAEA, INDC(NDS)-0833, 2021).", "Spin–orbit coupling is left out, which can move the gradients at and beside In. In our tests it moved some heavy elements' by next to nothing, and Bi's in Bi₂Se₃ by over half."], "caution": "Some of these results are doubtful; see the notes after them.", "structure": {"cell": {"a": 8.71, "c": 4.689}, "sites": [["La", "2a", 0, 0, 0], ["Mg", "8i", 0.1574, 0.595, 0], ["In", "4f", 0.2907, 0.2907, 0]], "relaxed_in": "r²SCAN", "starting_structure": "a calculated one from the Alexandria database"}, "values": {"sites": {"La": {"Vzz_1e21_V_per_m2": null}, "Mg": {"Vzz_1e21_V_per_m2": 0.56, "asymmetry": 0.42, "isotope": "25Mg", "quadrupole_coupling_size_MHz": 2.69, "highest_NQR_line_MHz": 0.781}, "In": {"Vzz_1e21_V_per_m2": 8.2, "asymmetry": 0.08, "Vzz_axis": "at right angles to c", "isotope": "115In", "quadrupole_coupling_size_MHz": 153, "highest_NQR_line_MHz": 25.5}}}, "ground_state": {"method": "r²SCAN", "program": "dft", "energy_above_hull_meV_per_atom": 21, "magnetic_order": "none"}, "notes_on_the_results": {"notes": ["In 10²¹ V/m², Vzz comes out as −0.21 (asymmetry 0.37) at La. That isn't given as a value, since it changes much with the k-points.", "Among the atoms of In, Vzz lies along 2 different directions.", "By Löwdin's projections, In's p orbital along the axis of Vzz holds 1.16 electrons, and the two across it 1.19 each on average. These counts move charge from anions to cations, so they compare only between sites with like neighbours, and to about 0.03 electron. In our tests an imbalance of under 0.2 electron followed the gradient poorly.", "At Mg, a coarser mesh of k-points may change the gradient by up to a quarter, or by 0.04 × 10²¹ V/m² where it is small."]}, "run_times": {"this_property": ["r²SCAN single point with electric field gradients (14 atoms, 576 k-points): 12 s on 16 vCPUs (AMD EPYC).", "r²SCAN single point with electric field gradients (14 atoms, 252 k-points): 23 s on 4 vCPUs (AMD EPYC).", "r²SCAN single point (14 atoms, 252 k-points): 39 s on 4 vCPUs (AMD EPYC).", "Together these used 7.3 vCPU-minutes."]}}